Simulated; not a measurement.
{"formula": "Ca2IrAuC", "space_group": "P4/mmm", "property": "relaxed structure and formation energy", "method": {"name": "r²SCAN", "program": "our DFT code", "known_error": "On alloys and other crystals with few anions or none in our tests, it missed measured formation enthalpies by 0.05 eV per atom and volumes by 1.5% on average. Its competing phases and elements may have used any of our builds. Put on one zero, their energies agreed within 0.13 meV per atom in nine of ten, but about one magnetic run in fifty ended in another state."}, "notes": ["A learned potential took the relaxation's first steps, and DFT finished it. No distortion of lower symmetry was looked for, except any that an order of spins or orbitals brings, so the crystal may be unstable against one.", "The values with spin–orbit coupling rest on a further run, with no atom moved. All the others leave it out. In our tests on six compounds, our DFT code and VASP differed by 0.01 eV per atom on average in the coupling's effect on the formation energy.", "The hull is built from a list of measured and predicted phases of these elements, in the same method. Most of those were relaxed by a learned potential and then loosely by DFT, which in a few left the potential's cell as it was.", "In our tests the cohesive energies of 22 transition metals missed by 0.4 eV per atom on average, and a compound carries its elements' errors in proportion.", "The states at the Fermi level are averaged over about 0.1 eV.", "Our list of phases has no other structure of this formula, so none was compared."], "structure": {"cell": {"a": 5.123, "c": 3.807}, "sites": [["Ca", "2e", 0, 0.5, 0.5], ["Ir", "1a", 0, 0, 0], ["Au", "1c", 0.5, 0.5, 0], ["C", "1b", 0, 0, 0.5]], "relaxed_in": "r²SCAN", "before_relaxation": {"source": "a calculated one from the Alexandria database", "space_group": "P4/mmm", "cell": {"a": 5.154, "c": 3.844}, "sites": [["Ca", "2e", 0, 0.5, 0.5], ["Ir", "1a", 0, 0, 0], ["Au", "1c", 0.5, 0.5, 0], ["C", "1b", 0, 0, 0.5]]}}, "values": {"formation_energy_eV_per_atom": -0.527, "energy_above_hull_meV_per_atom": 47, "cohesive_energy_eV_per_atom": 4.99, "band_gap_eV": 0.0, "states_at_fermi_level_per_eV_per_atom": 0.29, "unenhanced_sommerfeld_coefficient_mJ_per_K2_per_mol_of_atoms": 0.68, "density_g_per_cm3": 8.0, "volume_Å3_per_atom": 19.98, "magnetic_order": "none", "formation_energy_with_spin_orbit_eV_per_atom": -0.516, "band_gap_with_spin_orbit_eV": 0.0, "states_at_fermi_level_with_spin_orbit_per_eV_per_atom": 0.33, "dimensions_of_bonding": 3, "is_polar": false, "nearest_neighbours_Å": {"Ir–C": 1.9, "Ca–C": 2.56, "Ca–Au": 3.19}, "neighbours": {"Ca": "2 C at 2.56 Å (180° apart), 4 Ir at 3.19 Å and 4 Au at 3.19 Å", "Ir": "2 C at 1.90 Å (180° apart), 8 Ca at 3.19 Å and 4 Au at 3.62 Å", "Au": "8 Ca at 3.19 Å and 4 Ir at 3.62 Å", "C": "2 Ir at 1.90 Å (180° apart) and 4 Ca at 2.56 Å [CIr₂Ca₄ octahedron]"}, "shortest_distances_of_other_pairs_Å": {"Ca–Ca": 3.62, "Ir–Ir": 3.81, "Au–Au": 3.81}, "lowest_mixture_of_other_formulas": [{"formula": "CaAu", "space_group": "P2_1/m", "share_of_atoms": 0.4, "formation_energy_eV_per_atom": -0.853, "structure_is_by_analogy": true}, {"formula": "CaIr2", "space_group": "P6_3/mmc", "share_of_atoms": 0.3, "formation_energy_eV_per_atom": -0.545, "structure_is_by_analogy": true}, {"formula": "Ca2C3", "space_group": "C2/m", "share_of_atoms": 0.25, "formation_energy_eV_per_atom": -0.28, "structure_is_from": "our own calculations"}, {"formula": "C", "share_of_atoms": 0.05}], "energy_above_that_mixture_meV_per_atom": 47}, "notes_on_the_results": {"notes": ["The formation energy is relative to fcc Ca, fcc Ir, fcc Au and graphite.", "No lower state came from starting with parallel spins."]}, "run_times": {"relaxation_and_ground_state": ["The learned potential PET-MAD, first guess at the structure, which DFT may not use (5 atoms): 11 s on 4 vCPUs (AMD EPYC).", "Our DFT code, r²SCAN single point, 5 runs (5 atoms): from 6 s (300 k-points, light settings) to 11 s (882 k-points) on 4 vCPUs (AMD EPYC), summing to 42 s.", "Our DFT code, r²SCAN relaxation (5 atoms, 350 k-points, 5 steps): 12 s on 4 vCPUs (AMD EPYC).", "Our DFT code, r²SCAN single point with band energies (5 atoms, 432 k-points, bands at 213 k-points): 16 s on 4 vCPUs (AMD EPYC).", "Our DFT code, r²SCAN single point with density of states (5 atoms, 250 k-points, 2,000-point k-mesh for the density of states): 15 s on 4 vCPUs (AMD EPYC).", "Our DFT code, r²SCAN+SOC single point with density of states (5 atoms, 250 k-points, 2,000-point k-mesh for the density of states): 15 s on 16 vCPUs (AMD EPYC).", "Together these used 10 vCPU-minutes."]}}